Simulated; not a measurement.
{"formula": "Ba2CaWO6", "space_group": "I4/m", "property": "point defect", "of": {"defect": "V on W's site"}, "method": {"name": "HSE06 supercell at one k-point, with the atoms held where r²SCAN left them after a search in PBEsol, and corrected for its size", "program": "VASP 6.6.1, with our DFT code for the band gap and the permittivities, and pydefect 0.10.1 for the correction", "known_error": "Twelve levels of V to Ni in five semiconductors, none an oxide or halide, lay 0.2 eV too near the valence band on average and up to 0.75."}, "notes": ["Charges from +3 to −2 were calculated, in a supercell of 60 atoms whose images lie 10.3 Å apart. There, at one mean-value k-point, away from Γ, VASP relaxed 25 defect structures with PBEsol, and then, with r²SCAN, the best at each charge that the defect held. A relaxation stops, often at its first step in the second functional, once it is predicted to gain under 4 meV more in the first or 8 meV in the second, and that gain is counted. One that runs out of steps may have up to 50 meV left. The size correction (after Kumagai and Oba) uses a static permittivity of 24 to 27 by axis.", "This V has no valence electron left to give once the defect's charge is −1, so at +1 the further holes are on the host's atoms. Only the nearest neighbours are listed, so longer bonds may be left out.", "In such a compound of W, HSE06's gap may be too wide as well as too narrow, and the levels' depths err with it.", "The remaining notes are on the crystal's structure and ground state.", "In a wide-gap oxide of Ti, V, Nb, Ta, Mo or W, the gap in r²SCAN is typically 0 to 15% below the measured edge of absorption, by our tests."], "caution": "Some of these results are doubtful; see the notes after them.", "values": {"host_band_gap_eV": 4.33, "stable_charges": [1, -1, -2], "further_charges_may_be_stable": true, "transition_levels": [{"charges": "+1/-1", "above_valence_band_eV": 1.58, "below_conduction_band_eV": 2.75}, {"charges": "-1/-2", "above_valence_band_eV": 3.16, "below_conduction_band_eV": 1.16}]}, "structure": {"cell": {"a": 5.928, "c": 8.44}, "sites": [["Ba", "4d", 0, 0.5, 0.25], ["Ca", "2a", 0, 0, 0], ["W", "2b", 0, 0, 0.5], ["O", "4e", 0, 0, 0.2716], ["O", "8h", 0.2442, 0.2998, 0]], "relaxed_in": "r²SCAN", "starting_structure": "a measured one from the Crystallography Open Database"}, "ground_state": {"method": "r²SCAN", "program": "our DFT code", "energy_above_hull_meV_per_atom": 0, "magnetic_order": "none"}, "notes_on_the_results": {"notes": ["VASP then ran HSE06 on five of the defect's structures and on the perfect cell, with the atoms held. Those are the states that were stable in r²SCAN or might become so, with any other spin that lay lowest in PBEsol but that neither of the two could hold, and the hybrid hasn't tested any other charge. The valence-band top is the perfect cell's highest level, moved by r²SCAN's step from its k-point to the true top, and the gap of 4.3 eV is HSE06's by our DFT code. These values leave out spin–orbit coupling, which narrows the ground state's gap by 0.02 eV.", "A charge of +2 isn't counted, since in r²SCAN the last carrier at +2 lies on the host, and is repelled by the defect.", "As the Fermi level rises through the gap, the defect's charge seems to go from +2 to +1, then −1, then −2. (+2/+1) isn't settled, and came out 0.25 eV above the valence-band top and 4.08 eV below the conduction-band bottom. (+1/−1) lies 1.58 eV above the valence-band top and 2.75 eV below the conduction-band bottom. It takes more than one electron at once (negative U), and there the charge 0 lies 0.25 eV higher. (−1/−2) lies 3.16 eV above the valence-band top and 1.16 eV below the conduction-band bottom.", "Counting from the valence-band top, the study from r²SCAN's energies, in the same gap, has (+2/+1) at 0.60 eV; (+1/−1) at 1.42 eV; (−1/−2) at 3.74 eV. Not all of that study's levels are settled.", "At a charge of −1, it has 6 O at 1.89 to 1.92 Å, where W had 6 O at 1.93 Å. At a charge of −2, with one unpaired electron and 92% of the atoms' spin on one V, it has 6 O at 1.91 to 1.99 Å, where W had 6 O at 1.93 Å. At a charge of +1, it has 6 O at 1.75 to 2.11 Å, where W had 6 O at 1.93 Å, and 2 O atoms have moved 0.6 to 0.8 Å off their sites, and two O have formed a bond of 1.50 Å. At a charge of +2, with one unpaired electron and 78% of the atoms' spin on three O, it has 6 O at 1.73 to 2.10 Å, where W had 6 O at 1.93 Å, and lies 0.3 Å off the site, and one O atom has moved 0.8 Å off its site, and two O have formed a bond of 1.44 Å.", "At a charge of +2, HSE06 leaves a force of 2.0 eV/Å, net of any in the perfect cell, on an atom, so that state might gain up to some tenths of an eV by relaxing.", "Where V has a partly filled d or f shell, its levels are less sure, since its structures and spins come from semilocal functionals, and a hybrid too can misplace such a shell. That near the valence-band top, and at so high a charge, (+2/+1) may not lie in the gap at all, given the error of the correction for the cell's size."]}, "run_times": {"this_property": ["Our DFT code, HSE06 single point with band energies (10 atoms, 4×4×4 k-mesh, bands at 1 k-point): 28 s on 16 vCPUs (AMD EPYC).", "Our DFT code, r²SCAN single point with band energies (10 atoms, 5×5×5 k-mesh, bands at 4 k-points): 5 s on 4 vCPUs (AMD EPYC).", "Our DFT code, r²SCAN DFPT Γ-point phonons, permittivity and Born charges with their ground state (10 atoms, 4×4×4 k-mesh, further k-points of its own for the field's response): 15 s on 16 vCPUs (AMD EPYC).", "pydefect, finite-size charge corrections, 31 runs: 2 to 3 s each on 4 vCPUs (AMD EPYC), summing to 71 s.", "Its runs, timed or not, include those on the perfect crystal, and the semilocal search for the defect's structures."]}}